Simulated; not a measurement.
{"material": "amorphous SiO₂/largely crystalline HfO₂ with an oxide layer of 50% Sc and 50% Tc", "family": "dipole layers between amorphous silica and largely crystalline hafnia", "design": {"dopant": "Sc", "codopant": "Tc", "share": 50}, "added_cations_1e14_per_cm2": {"Sc": 3.63, "Tc": 3.63}, "method": "Learned potentials made this structure. NEP89 quenched the two films, and PET-MAD relaxed them, and then, with every mass set to 25 u, melted the middle of the stack at 5000 K, held it at 3200 K for 4.5 ps, cooled it to 1400 K in 9 ps and then to 100 K, and relaxed it. r²SCAN at 500 eV (PAW, Γ point, dipole correction) then relaxed it for up to 12 steps, towards 0.12 eV/Å. Atoms tagged 0 stayed where the potentials put them, and those tagged 2 moved as one body. The undoped stacks' and crystalline oxides' values were calculated beforehand in the DFT code, with the same PAW files. A threshold shift is the vacuum step of a blank, which is the same stack with a layer of HfO₂, less this stack's. In trials with Tc alone, no chain of bonds joined the silica to the hafnia in 8 of 11 cells. The shift of such a cell is that of two separate faces with the oxide between them, and not of a bonded gate stack.", "check_against_measurements": "This method missed its check: for six elements, differences between mean shifts were 0.32 V off, where 0.25 was allowed and predicting no change gives 0.44. That supports a large change's direction, and not its size. The other quantities are unchecked. Measured with Sc alone, in other stacks: −0.05 V for a whole film of its oxide, with fixed charge taken out (Adachi et al., ECS Transactions 11(4), 157, 2007). No measured shift was compared for Tc.", "limits": "There is no silicon channel, gate metal or fixed charge, and the layer was put at the interface by hand. The potentials have no explicit long-range electrostatics. PET-MAD's energies favour large dipoles more than r²SCAN's do, so it probably exaggerates differences between layers. The slab's free faces can set its gap. The melt's height is fixed by an assumed volume for each oxide, which the added thickness mostly repeats.", "note": "This is one small glass. Its step scatters from glass to glass by 0.6 to 1.2 V, depending on the layer, so only the mean of many is a prediction. A state's shares are as the DFT code divides it among the atoms, and another division would give other shares.", "zero_of_the_shifts": "The blank only adds HfO₂ to HfO₂, which should shift nothing, yet its vacuum step lies 0.26 ± 0.05 V from that of the stack with no layer, for an unknown cause. So the zero of these shifts is unsure by about that much, and those from the blank were mostly more negative than the measured ones. This layer's mean shift is negative from the blank and positive from the stack with no layer, so the calculation doesn't show which way it moves a threshold.", "threshold_shift_of_all_cells_V": {"mean": -0.241, "standard_error": 0.084, "cells": 105, "mean_from_the_stack_with_no_layer": 0.039}, "left_out_of_the_mean_because": "the gap was under 0.2 eV", "r2SCAN": {"vacuum_step_hafnia_less_silica_eV": -0.139, "slab_gap_eV": 0.031, "highest_filled_state_shares": {"O": 0.95, "Si": 0.0, "Hf": 0.05, "Tc": 0.0, "Sc": 0.0}, "lowest_empty_state_shares": {"O": 0.49, "Si": 0.02, "Hf": 0.0, "Tc": 0.5, "Sc": 0.0}, "threshold_shift_V": -1.564, "largest_force_left_eV_per_angstrom": 0.285, "dopants": {"Sc": {"effective_coordination_number": 4.65, "oxygen_bond_angstrom": 2.059, "share_of_its_oxygens_on_Si": 0.21, "share_of_its_oxygens_on_Hf": 0.53}, "Tc": {"effective_coordination_number": 4.0, "oxygen_bond_angstrom": 1.729, "share_of_its_oxygens_on_Si": 0.12, "share_of_its_oxygens_on_Hf": 0.24}}, "Si_O_Si_bridges": 44, "oxygens_on_one_Si": 8, "O_O_bonds": 0}, "structure_from_the_learned_potentials": {"cell_angstrom": [10.5, 10.5, 30.0], "elements": "O O O O O Si Si Si Si O Si Si O O O O O O O O Si Si O O Si Si O O O O Si O O Si Si O O Si O O Si Si Si Si O Si O O O O O O Si Si O O O Si O O O O O Si O O O O O Si O O Hf O Hf Hf Hf Hf O O O O O O O O O O O Hf O O O O O O O O O O O O O O Hf Hf Hf O O O O O Hf Hf Hf O O O O O Hf Hf Hf Hf Hf Hf O Hf O Hf Hf O O O O O Hf Hf O O Hf O O O Tc O O O O O O Tc O O O O O O O O O O O O Sc Sc Sc O Sc O Tc Tc", "tags": "0110100111100100111001010110001111000011111110111000011100000000001110012211112111212112212221211212122112122121212112121221222211221111212221121111111111111111111111111111", "positions_angstrom": [[1.5, 6.109, 8.383], [0.038, 1.778, 11.301], [8.939, 10.3, 12.198], [9.453, 1.032, 5.056], [10.363, 8.029, 11.819], [4.208, 8.184, 6.062], [9.647, 2.476, 5.851], [9.352, 6.905, 11.265], [1.214, 8.57, 11.117], [3.948, 9.246, 10.413], [7.215, 4.365, 9.358], [3.072, 6.487, 8.25], [7.533, 4.379, 7.753], [9.624, 8.411, 15.892], [8.498, 3.562, 5.438], [2.8, 2.696, 7.376], [2.173, 1.499, 9.653], [2.578, 1.797, 12.215], [5.194, 7.169, 11.716], [9.347, 2.106, 7.414], [7.524, 4.675, 6.166], [0.506, 1.105, 17.268], [7.769, 8.031, 7.495], [3.837, 3.511, 21.132], [6.704, 9.218, 7.525], [0.298, 7.128, 8.701], [7.811, 7.426, 11.404], [3.265, 4.152, 5.291], [8.193, 6.123, 5.782], [9.105, 8.671, 5.255], [1.522, 1.182, 11.097], [5.361, 2.647, 12.219], [9.142, 0.48, 9.564], [6.272, 2.089, 10.938], [9.963, 10.041, 5.568], [0.976, 9.902, 5.048], [5.645, 8.907, 6.34], [2.952, 1.328, 8.24], [5.658, 0.619, 10.742], [7.26, 8.866, 14.966], [6.557, 6.372, 11.304], [3.877, 7.688, 10.912], [9.104, 0.947, 11.134], [8.478, 4.398, 12.101], [9.675, 6.577, 9.712], [2.338, 2.895, 5.819], [7.798, 1.895, 11.335], [3.708, 6.649, 9.709], [6.482, 5.766, 9.786], [3.351, 7.867, 7.415], [0.69, 3.065, 5.687], [9.98, 10.101, 7.19], [4.397, 5.188, 5.929], [4.982, 10.195, 9.622], [5.973, 9.133, 8.955], [6.974, 5.116, 12.265], [5.934, 4.643, 5.726], [2.359, 10.478, 5.664], [3.961, 5.355, 7.498], [3.424, 9.337, 5.242], [2.252, 0.192, 7.296], [2.692, 1.472, 5.069], [4.458, 0.77, 8.504], [8.807, 7.499, 6.388], [10.143, 7.243, 7.251], [4.354, 6.725, 5.314], [1.009, 8.376, 9.498], [8.453, 4.151, 10.416], [6.174, 3.118, 9.696], [9.003, 0.622, 7.972], [7.481, 0.161, 7.542], [2.467, 7.711, 11.721], [3.76, 5.078, 24.523], [4.91, 3.327, 24.948], [8.509, 9.662, 17.098], [2.558, 8.926, 17.714], [2.502, 4.94, 20.781], [5.104, 6.626, 19.339], [10.16, 3.337, 24.952], [1.519, 10.361, 21.336], [1.17, 6.918, 21.267], [1.162, 3.398, 21.292], [2.468, 3.335, 24.898], [9.462, 0.724, 17.679], [5.23, 5.078, 23.134], [8.917, 3.405, 20.445], [8.619, 5.992, 15.622], [5.229, 8.58, 23.131], [10.156, 10.336, 24.946], [5.2, 0.095, 18.654], [7.714, 10.334, 24.897], [7.756, 8.584, 22.94], [5.231, 1.582, 23.129], [1.239, 10.2, 16.901], [2.465, 10.332, 24.894], [0.568, 9.201, 14.074], [3.74, 4.792, 18.935], [2.509, 1.587, 22.939], [0.991, 7.28, 17.236], [2.507, 8.586, 22.934], [8.415, 3.421, 16.488], [4.907, 10.331, 24.944], [4.905, 6.829, 24.946], [5.911, 5.033, 14.654], [2.482, 8.572, 20.881], [1.095, 10.337, 23.421], [0.76, 1.558, 20.536], [7.758, 5.083, 22.942], [10.156, 6.833, 24.948], [3.683, 6.809, 20.734], [7.713, 6.837, 24.897], [6.322, 4.953, 19.406], [6.349, 3.331, 23.422], [7.829, 1.679, 20.813], [1.098, 3.337, 23.423], [6.824, 10.256, 21.231], [3.632, 7.158, 17.907], [7.76, 1.586, 22.941], [9.518, 0.72, 20.574], [7.717, 3.334, 24.899], [5.055, 3.232, 19.679], [3.758, 8.58, 24.52], [9.008, 8.584, 24.525], [7.828, 4.982, 20.791], [6.344, 6.83, 23.422], [9.011, 5.083, 24.526], [2.464, 6.836, 24.89], [3.763, 1.58, 24.522], [8.96, 6.761, 20.753], [10.451, 7.062, 19.427], [6.346, 10.332, 23.422], [10.479, 8.586, 23.135], [1.146, 1.735, 18.63], [6.516, 3.326, 21.35], [1.216, 8.615, 19.331], [4.725, 0.372, 13.891], [9.012, 1.586, 24.526], [7.56, 8.452, 20.604], [10.481, 1.589, 23.135], [2.509, 5.08, 22.937], [1.094, 6.834, 23.419], [5.983, 6.122, 17.147], [6.532, 1.628, 19.319], [10.479, 5.085, 23.133], [0.838, 7.982, 15.296], [1.452, 10.118, 11.405], [8.849, 3.362, 13.257], [8.972, 5.625, 18.396], [3.612, 9.505, 19.481], [6.064, 8.429, 19.226], [4.149, 1.75, 18.696], [5.063, 6.02, 15.7], [0.736, 6.52, 14.498], [1.166, 5.428, 19.2], [8.746, 0.483, 15.098], [2.533, 8.268, 15.579], [9.568, 5.614, 12.193], [6.444, 6.83, 21.226], [3.766, 2.914, 14.515], [4.902, 7.589, 14.993], [3.514, 5.239, 15.873], [6.633, 10.279, 17.155], [0.362, 4.727, 16.561], [8.809, 8.571, 18.855], [5.57, 9.565, 15.516], [8.876, 9.425, 13.961], [9.346, 2.29, 14.922], [4.188, 9.915, 16.976], [2.336, 5.613, 17.6], [0.479, 2.083, 15.971], [9.187, 4.947, 16.801], [4.079, 1.861, 13.277]]}, "structure_after_r2SCAN": {"cell_angstrom": [10.5, 10.5, 30.0], "elements": "O O O O O Si Si Si Si O Si Si O O O O O O O O Si Si O O Si Si O O O O Si O O Si Si O O Si O O Si Si Si Si O Si O O O O O O Si Si O O O Si O O O O O Si O O O O O Si O O Hf O Hf Hf Hf Hf O O O O O O O O O O O Hf O O O O O O O O O O O O O O Hf Hf Hf O O O O O Hf Hf Hf O O O O O Hf Hf Hf Hf Hf Hf O Hf O Hf Hf O O O O O Hf Hf O O Hf O O O Tc O O O O O O Tc O O O O O O O O O O O O Sc Sc Sc O Sc O Tc Tc", "tags": "0110100111100100111001010110001111000011111110111000011100000000001110012211112111212112212221211212122112122121212112121221222211221111212221121111111111111111111111111111", "positions_angstrom": [[1.5, 6.109, 8.383], [-0.006, 1.791, 11.284], [8.73, 10.335, 12.15], [9.453, 1.032, 5.056], [10.323, 8.256, 11.74], [4.208, 8.184, 6.062], [9.647, 2.476, 5.851], [9.302, 7.131, 11.235], [1.216, 8.658, 11.062], [3.921, 9.288, 10.37], [7.168, 4.465, 9.332], [3.072, 6.487, 8.25], [7.533, 4.379, 7.753], [9.623, 9.687, 15.876], [8.498, 3.562, 5.438], [2.8, 2.696, 7.376], [2.173, 1.554, 9.648], [2.542, 1.957, 12.191], [5.162, 7.284, 11.67], [9.347, 2.106, 7.414], [7.524, 4.675, 6.166], [0.302, 2.455, 17.075], [7.769, 8.031, 7.495], [3.354, 5.012, 21.054], [6.704, 9.218, 7.525], [0.321, 7.168, 8.695], [7.745, 7.597, 11.253], [3.265, 4.152, 5.291], [8.193, 6.123, 5.782], [9.105, 8.671, 5.255], [1.486, 1.244, 11.079], [5.35, 2.834, 12.134], [9.141, 0.482, 9.558], [6.269, 2.171, 10.871], [9.963, 10.041, 5.568], [0.976, 9.902, 5.048], [5.645, 8.907, 6.34], [2.952, 1.328, 8.24], [5.609, 0.712, 10.75], [7.071, 9.735, 15.586], [6.517, 6.527, 11.198], [3.831, 7.741, 10.884], [9.051, 0.978, 11.125], [8.427, 4.627, 12.018], [9.677, 6.705, 9.711], [2.338, 2.895, 5.819], [7.79, 2.005, 11.244], [3.692, 6.666, 9.707], [6.421, 5.873, 9.691], [3.351, 7.867, 7.415], [0.69, 3.065, 5.687], [9.98, 10.101, 7.19], [4.397, 5.188, 5.929], [4.991, 10.225, 9.634], [5.994, 9.169, 8.972], [6.914, 5.287, 12.162], [5.934, 4.643, 5.726], [2.359, 10.478, 5.664], [3.961, 5.355, 7.498], [3.424, 9.337, 5.242], [2.252, 0.192, 7.296], [2.692, 1.472, 5.069], [4.458, 0.77, 8.504], [8.807, 7.499, 6.388], [10.143, 7.243, 7.251], [4.354, 6.725, 5.314], [1.061, 8.436, 9.437], [8.419, 4.296, 10.364], [6.129, 3.206, 9.647], [9.003, 0.622, 7.972], [7.481, 0.161, 7.542], [2.424, 7.752, 11.679], [3.2, 6.499, 24.37], [4.35, 4.748, 24.795], [8.204, 10.925, 16.972], [2.385, 10.326, 17.681], [1.987, 6.378, 20.619], [4.683, 7.995, 19.274], [9.6, 4.757, 24.799], [0.996, 11.723, 21.172], [0.658, 8.291, 21.097], [0.662, 4.82, 21.112], [1.908, 4.755, 24.746], [9.176, 2.184, 17.166], [4.671, 6.499, 22.981], [8.444, 4.869, 20.337], [8.679, 7.396, 14.789], [4.67, 10.001, 22.978], [9.597, 11.756, 24.794], [5.031, 1.486, 18.835], [7.155, 11.755, 24.744], [7.197, 10.004, 22.787], [4.671, 3.002, 22.976], [1.024, 11.528, 16.826], [1.905, 11.752, 24.741], [0.299, 10.746, 13.981], [3.352, 6.194, 18.789], [1.949, 3.007, 22.786], [1.067, 8.742, 16.953], [1.948, 10.006, 22.782], [8.352, 4.989, 16.08], [4.347, 11.751, 24.791], [4.345, 8.249, 24.794], [5.71, 5.945, 14.39], [2.035, 9.956, 20.767], [0.536, 11.757, 23.268], [0.353, 2.949, 20.385], [7.198, 6.503, 22.789], [9.596, 8.254, 24.795], [3.197, 8.165, 20.599], [7.153, 8.258, 24.744], [5.911, 6.378, 19.265], [5.789, 4.751, 23.269], [7.402, 3.159, 20.627], [0.539, 4.758, 23.27], [6.272, 11.672, 20.788], [3.568, 8.582, 17.614], [7.2, 3.007, 22.788], [9.073, 2.191, 20.315], [7.157, 4.755, 24.746], [4.572, 4.645, 19.601], [3.198, 10.0, 24.367], [8.448, 10.004, 24.372], [7.319, 6.4, 20.706], [5.785, 8.251, 23.27], [8.451, 6.504, 24.373], [1.904, 8.256, 24.737], [3.203, 3.001, 24.37], [8.493, 8.059, 20.441], [10.071, 8.441, 19.218], [5.786, 11.752, 23.269], [9.92, 10.006, 22.982], [0.785, 3.097, 18.485], [5.996, 4.722, 21.205], [0.907, 9.946, 19.138], [4.602, 0.968, 14.089], [8.452, 3.006, 24.373], [7.18, 9.811, 20.401], [9.921, 3.01, 22.982], [1.949, 6.501, 22.784], [0.534, 8.255, 23.266], [5.877, 7.21, 16.814], [6.194, 3.22, 19.07], [9.919, 6.505, 22.98], [0.893, 9.607, 15.148], [1.542, 10.188, 11.389], [8.734, 3.603, 13.164], [8.855, 7.353, 17.638], [3.381, 10.747, 19.531], [5.813, 9.676, 18.963], [3.725, 2.964, 19.061], [4.928, 7.009, 15.423], [0.953, 8.173, 14.284], [0.817, 6.863, 18.911], [8.256, 1.359, 14.901], [2.581, 10.038, 15.396], [9.504, 5.84, 12.16], [5.981, 8.262, 21.098], [3.646, 3.542, 14.217], [4.748, 8.577, 14.702], [3.365, 6.308, 15.793], [6.397, 11.625, 17.266], [0.34, 6.216, 16.112], [8.57, 10.01, 18.8], [5.246, 10.326, 16.015], [8.532, 10.129, 14.142], [9.029, 3.145, 15.084], [3.979, 11.422, 17.125], [2.121, 7.021, 17.344], [0.375, 3.351, 15.734], [9.159, 6.514, 16.15], [4.003, 2.289, 13.204]]}, "run_times": ["melt and quench of 2 cells with the learned potential PET-MAD, 64 runs (172 atoms): 2,296 to 7,483 s each on 4 vCPUs (AMD EPYC, Intel Xeon).", "r²SCAN relaxation, 128 runs (172 atoms): 174 to 1,281 s each on 16 vCPUs (AMD EPYC, Intel Xeon).", "HSE06 single point, 4 runs (172 atoms): 741 to 2,002 s each on 16 vCPUs (AMD EPYC, Intel Xeon)."]}